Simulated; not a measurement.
{"step": "CHCHCHCHC* → CHCHCHCH* + C*", "face": "C54-TiSi₂(111)", "about": "Part of a network of reactions for the thermal atomic layer deposition of TiSi2 on itself. The slab was cut from the crystal at rev-vdW-DF2's lattice (a = 4.805, b = 8.267, c = 8.541 Å), and is 6.9 Å thick, with its lowest 42% of atoms held and Si outermost. In rev-vdW-DF2 it had the lowest surface energy of 26 endings of 9 low-index faces that aren't polar, each in its smallest cell, at chemical potentials midway between those of the film's equilibria with its two neighbouring solids. In rev-vdW-DF2's tests of this slab with Cl, CO and an adatom, a finer k-mesh than the energies' moved an energy of adsorption by up to 0.01 eV (1.1%), a wider cell (where the site was the same) by 0.006 eV (0.5%), and more held layers by 0.04 eV (3.5%), where the percentages are of those energies' mean size. The film is taken to be this form of the crystal, though it may grow in another, or be amorphous.", "method": "Plane-wave PAW DFT in our DFT code. rev-vdW-DF2 made the structures and vibrations, from starts that learned potentials proposed, and r²SCAN+rVV10, optB88-vdW and RPBE are single points on those structures. optB88-vdW is close kin to rev-vdW-DF2, so their agreement shows little, and RPBE has no dispersion, so it binds large fragments too weakly. A star marks what is adsorbed. Each fragment is alone in its cell on a clean face, where a film that grows is crowded and rough. Energies are electronic, with no zero-point energy unless they say so. The slab is Ti24Si48, with its lowest 30 atoms held, in a cell of 1.36 nm² by 25 Å, with a dipole correction. Its k-mesh is 2×2 shifted for structures and 3×3 for energies, which are extrapolated from a Gaussian smearing of 0.2 eV. Each energy had a search for lower electronic states. rev-vdW-DF2's also tested for a magnet, and the other methods have spin only where it found one. Wavenumbers are with the slab held still, so by the reduced mass the stretch of a bond to one of its atoms is too low, by up to about half where that atom is much the lighter. Reactants and products are each at their lowest found, and apart, from runs that aren't among those timed here. Atoms count as bonded within 1.22 times the sum of their covalent radii plus 0.1 Å, and hollows of different stacking aren't told apart.", "search": "The learned potential PET-MAD began 18 scans and 40 guesses with the bonds half made, and refined the lowest, which it also tried at 24 other places. Another learned potential climbed from 32 copies of the lowest tops. DFT tried 4 of the lowest paths, and a lower one may exist. Moves between sites and conformers are taken to be faster than the step. One calculator jumped between all these structures, which is the likely cause of any warning on its trajectory's energy.", "known_errors": ["Against 15 barriers of small molecules on Ru, Rh, Ir and NiAl, derived from measurements (three are those of functionals that match molecular beams, one of them RPBE), the mean absolute error was 0.41 eV (46% of the mean size) in rev-vdW-DF2, 0.50 (55%) in r²SCAN+rVV10, 0.35 (39%) in optB88-vdW and 0.16 (18%) in RPBE. On average rev-vdW-DF2 put the 7 from the gas 0.56 eV (77%) too low, the 5 splittings on the surface 0.29 eV (31%) too low and the 3 recombinations 0.28 eV (22%) too high. In rev-vdW-DF2, 29 differences between them of over 0.2 eV (0.87 on average) were 58% off, and 86% had the right sign. So rev-vdW-DF2 missed our pass mark (0.2 eV and 25%, with differences under 50% off and 85% right in sign). RPBE met it. Trends between faces are barely tested. No measured case had a halogen, a precursor or a large ligand, or was on Mo or a silicide.", "A random 162 steps were searched again on PET-MAD alone, about three times as hard and from another seed. In rev-vdW-DF2 its top was over 0.1 eV lower (about 14% of a typical barrier) in 24, and that much higher in 11. Only 10 of the lower ones were converged saddles that lead to the products, and those were at most 0.5 eV lower.", "As a test of the program alone, VASP made r²SCAN+rVV10 single points on the same structures for 1099 steps of smaller fragments without spin. Its barriers differed from our DFT code's by a mean 0.004 eV (0.6% of their mean size), and by at most 0.03."], "outcome": "The top is a saddle that was converged on DFT's forces, with a negative curvature along its mode. DFT relaxations from its two sides gave the structures before and after it. Those could stop at 0.05 eV/Å, so either may be a shelf and no true minimum.", "top_above_the_reactants_eV": {"rev-vdW-DF2": 0.96, "r²SCAN+rVV10": 1.01, "optB88-vdW": 1.07, "RPBE": 1.31, "range": "0.35 eV, 32% of their mean size (0.11 eV without RPBE)"}, "reaction_energy_eV": {"rev-vdW-DF2": 0.09, "r²SCAN+rVV10": 0.16, "optB88-vdW": 0.24, "RPBE": 0.68, "range": "0.59 eV, 202% of their mean size (0.15 eV without RPBE)", "signs": "agree"}, "rates": {"about": "By transition-state theory, at kT/h over the highest in free energy of the top and the two sides, with no tunnelling, diffusion or count of equivalent paths. Where two fragments meet, a constant is per site, and is to be multiplied by both coverages. The adsorbate's atoms vibrate harmonically on a rigid slab, with imaginary modes and those under 50 cm⁻¹ raised to that, which understates the entropy of what is loosely bound.", "°C": [200, 300, 400], "forward": {"rev-vdW-DF2_zero_point_change_to_the_top_eV": -0.09, "rev-vdW-DF2_prefactor_over_the_top_at_300_°C_per_s": "1.5e+12", "log10_rate_constant_per_s": {"rev-vdW-DF2": [2.9, 4.5, 5.7], "r²SCAN+rVV10": [2.4, 4.2, 5.4], "optB88-vdW": [1.7, 3.6, 4.9], "RPBE": [-0.8, 1.5, 3.1], "range": [3.7, 3.0, 2.6], "range_without_RPBE": [1.2, 0.9, 0.8]}}, "backward": {"rev-vdW-DF2_zero_point_change_to_the_top_eV": -0.04, "rev-vdW-DF2_prefactor_over_the_top_at_300_°C_per_s": "7.6e+12", "log10_rate_constant_per_s": {"rev-vdW-DF2": [4.0, 5.6, 6.7], "r²SCAN+rVV10": [4.3, 5.9, 6.9], "optB88-vdW": [4.4, 5.9, 7.0], "RPBE": [6.6, 7.8, 8.5], "range": [2.6, 2.2, 1.8], "range_without_RPBE": [0.4, 0.3, 0.3]}}}, "in_rev-vdW-DF2": {"apart": {"CHCHCHCHC*": "C to 2 Si and 1 Ti; C to 1 Si", "CHCHCHCH*": "C to 1 Si and 1 Ti (×2); C to 1 Ti (×2)", "C*": "C to 3 Si and 2 Ti"}, "along_the_path": {"before": {"eV_against_the_top_on_the_structures_mesh": -0.34, "parting_C1–C2_Å": 1.57, "bonded": "C to 3 Si and 2 Ti; C to 1 Si; C to 2 Si and 1 Ti; H to 1 Ti"}, "top": {"eV_against_the_top_on_the_structures_mesh": 0.0, "parting_C1–C2_Å": 2.11, "bonded": "C to 3 Si and 2 Ti; C to 1 Si; C to 2 Si and 1 Ti; H to 1 Ti"}, "after": {"eV_against_the_top_on_the_structures_mesh": -0.26, "parting_C1–C2_Å": 2.86, "bonded": "C to 3 Si and 2 Ti; C to 1 Si; C to 2 Si and 1 Ti; H to 1 Ti"}}, "at_the_top": {"bonds_to_the_slab_Å": {"C1–Si(s)": [1.91, 1.92, 2.06], "C1–Ti(s)": [2.19, 2.24], "C2–Si(s)": [1.88], "C8–Si(s)": [1.96, 2.05], "C8–Ti(s)": [2.49], "H9–Ti(s)": [2.07]}, "own_bonds_Å": {"C2–H3": 1.09, "C2–C4": 1.41, "C4–H5": 1.09, "C4–C6": 1.39, "C6–H7": 1.09, "C6–C8": 1.44, "C8–H9": 1.13}, "bader_charge_e": -3.74, "bader_charges_e": {"C1": -2.1, "C2": -0.63, "H3": 0.05, "C4": -0.01, "H5": 0.04, "C6": -0.02, "H7": 0.04, "C8": -1.1, "H9": -0.01}, "work_function_eV": {"clean": 4.68, "with_it": 4.31}, "d_band_centre_of_the_bonded_atoms_when_clean_eV": 1.1, "largest_move_of_a_slab_atom_Å": 1.46, "wavenumbers_cm-1": "249i 120 167 297 329 394 470 502 530 640 691 729 770 835 874 916 1032 1077 1142 1149 1224 1382 1440 2639 3060 3076 3090", "structure_Å": "C1 0.00 0.00 0.09; C2 0.79 -0.04 2.04; H3 0.65 0.97 2.42; C4 0.29 -1.17 2.73; H5 -0.30 -1.08 3.65; C6 0.55 -2.39 2.15; H7 0.26 -3.34 2.61; C8 1.22 -2.37 0.87; H9 1.94 -3.23 0.72; Ti(s) 1.05 0.57 -1.75; Ti(s) -1.96 -0.19 -0.98; Si(s) -0.02 -1.77 -0.65; Si(s) 1.91 -0.55 0.63; Si(s) -0.57 1.82 0.13; Ti(s) 1.08 -4.00 -1.00"}}, "notes_on_the_results": {"doubts": ["CHCHCHCHC* moves an atom of the slab by 1.07 Å, so it doesn't simply lie on the face as that was cut.", "C* moves an atom of the slab by 1.31 Å, so it doesn't simply lie on the face as that was cut.", "The top moves an atom of the slab by 1.46 Å, so it doesn't simply lie on the face as that was cut."]}, "run_times": ["a search for a fragment's poses with the learned potential PET-MAD (81 atoms): 679 s on 16 vCPUs (AMD EPYC).", "a search for a step's saddles with the learned potential PET-MAD (81 atoms): 708 s on 16 vCPUs (AMD EPYC).", "rev-vdW-DF2 search for a saddle and its ends in our DFT code, with the learned potential PET-MAD choosing the steps, 2 runs (81 atoms): 330 to 561 s each on 16 vCPUs (AMD EPYC).", "rev-vdW-DF2 relaxation of a slab in our DFT code (72 atoms): 25 s on 16 vCPUs (AMD EPYC).", "rev-vdW-DF2 single point on a slab in our DFT code, with a search for lower electronic states, 3 runs (72 to 81 atoms): 14 to 283 s each on 16 vCPUs (AMD EPYC).", "r²SCAN+rVV10 single point on a slab in our DFT code, with a search for lower electronic states, 2 runs (72 to 81 atoms): 85 to 112 s each on 16 vCPUs (AMD EPYC).", "optB88-vdW single point on a slab in our DFT code, with a search for lower electronic states, 2 runs (72 to 81 atoms): 27 to 64 s each on 16 vCPUs (AMD EPYC).", "RPBE single point on a slab in our DFT code, with a search for lower electronic states, 2 runs (72 to 81 atoms): 19 to 44 s each on 16 vCPUs (AMD EPYC).", "searches for saddles and their ends with a learned potential, and not DFT (81 atoms): 49 s on one shared H100.", "rev-vdW-DF2 force constants of an adsorbate by finite differences in our DFT code, 2 runs (81 atoms): 351 to 625 s each on 16 vCPUs (AMD EPYC)."]}